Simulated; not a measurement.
{"formula": "K4ZnBi2", "space_group": "C222_1", "property": "spin–orbit splittings at the band edges", "method": {"name": "r²SCAN with spin–orbit coupling", "program": "dft", "known_error": "In our tests on 11 semiconductors with no atom heavier than tellurium, r²SCAN's split-off energies were typically 5% under the measured ones (in Carrier and Wei, arXiv:cond-mat/0403409), while its gaps are usually too narrow, and its spin splittings have had only one test against measurement (Sakano et al., arXiv:1205.3005)."}, "notes": ["The bands, and so the gap, were made self-consistent with spin–orbit coupling, with no atom moved.", "The remaining notes are on the crystal's structure and ground state.", "The ground state's two gaps alone don't show whether spin–orbit coupling has inverted the bands.", "Without spin–orbit coupling, the gap in r²SCAN+rVV10 of a compound of Pb, Bi or Po can be far wider than the real one, as it is in PbTe and Bi₂Te₃.", "With spin–orbit coupling a gap in r²SCAN+rVV10 is usually too narrow, unless the bands are inverted, so it needn't be nearer the real one than the gap without."], "caution": "Some of these results are doubtful; see the notes after them.", "structure": {"cell": {"a": 6.237, "b": 10.455, "c": 17.098}, "sites": [["K", "4a", 0.1148, 0, 0], ["K", "4b", 0, -0.0011, 0.25], ["K", "8c", 0.1035, 0.3352, 0.8954], ["Zn", "4b", 0, 0.3353, 0.25], ["Bi", "8c", 0.1127, 0.326, 0.107]], "relaxed_in": "r²SCAN+rVV10", "starting_structure": "a measured one from the Crystallography Open Database"}, "values": {"r²SCAN_gap_without_the_coupling_eV": 0.94, "r²SCAN_gap_with_the_coupling_eV": 0.58, "valence_top_at": "Γ", "conduction_bottom_at": "Γ", "valence_spin_splitting_meV": 7, "valence_spin_splitting_coefficient_α_eV_Å": 0.12, "conduction_spin_splitting_meV": 0, "conduction_spin_splitting_coefficient_α_eV_Å": "under 0.05"}, "ground_state": {"method": "r²SCAN+rVV10", "program": "dft", "energy_above_hull_meV_per_atom": 0, "magnetic_order": "none"}, "notes_on_the_results": {"notes": ["In so narrow a gap the coupling may have inverted the bands, which this calculation doesn't check.", "Without the coupling, neither edge is a threefold level that lies clear of the other bands, so no split-off energy is given.", "Spins at the valence edge: the band's two branches lie 6.9 meV apart. The edge lies 0.031 Å⁻¹ from Γ, where time reversal makes them meet, and under 1 meV higher than the band there. Near Γ they part by 2αk, with a linear coefficient α of 0.12 eV Å across [1 0 0] and 0.06 along it. The spins keep mostly to one axis, along [0 0 1]. Their component along it makes up 100% of their squared length, with each direction of k weighted by its splitting squared. But the spin–orbit field that splits the branches keeps less to one axis than the spins do, since they follow it more fully along some axes than along others. The field's share, which is the largest α² over the sum of α² along α's three principal axes, is 50%, and counts as the overall share. Rashba's pattern makes up 0% of the spins' squared length, with the same weights.", "Spins at the conduction edge: the band's two branches lie within 1 meV of each other. Near Γ they have no splitting that is linear in k, or one with a coefficient under 0.05 eV Å. The fit gives about 0.020, which is too small to be resolved here."]}, "run_times": {"this_property": ["r²SCAN single point, 2 runs (14 atoms): 20 s (24 k-points) and 37 s (72 k-points) on 4 vCPUs (AMD EPYC).", "r²SCAN single point with band energies, 2 runs (14 atoms, 42 k-points): 20 s (bands at 25 k-points) and 24 s (bands at 70 k-points) on 16 vCPUs (AMD EPYC).", "r²SCAN+SOC single point with band energies (14 atoms, 32 k-points, with a search for the band edges over many further k-points): 2.2 min on 16 vCPUs (AMD EPYC).", "Together these used 50 vCPU-minutes."]}}